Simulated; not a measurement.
{"material": "amorphous Si₀.₈Ti₀.₂O₂ on monolayer MoSe₂", "family": "amorphous insulators on monolayer channels", "design": {"channel": "MoSe2", "host": "Si", "guest": "Ti", "share": 0.2, "nitrogen": 0}, "what": "one cell of amorphous Si₀.₈Ti₀.₂O₂", "formula": "Ti8O80Si32", "method": "Quenched from the melt with the learned potential PET-MAD, which also gave the vibrations, and relaxed with its cell in r²SCAN (our DFT code). The gap with vibrations is from one snapshot, so its difference from the gap at rest is noisy. A gap is at Γ. It passes over one filled level for every 20 anions, and up to as many empty ones that are spread over fewer than ten atoms. The optical permittivity is from r²SCAN in VASP.", "check_against_measurements": {"summary": "This method failed its check, against 20 barriers for holes by photoemission on MoS₂ and WS₂ of one or more layers. A change of insulator was 1.31 eV off (root mean square), where 0.5 was allowed and predicting no change gives 1.28. The values were 1.0 eV off, and the worst, one each of TiO₂ and ZnO, 2.5 eV. Three changes of channel on silica were 0.95 eV off, against 0.57. Six conduction edges by internal photoemission were from 0.4 eV too low to 1.4 eV too high. These figures are from before hydrogen was tethered to the anions in the melt. The channel's gap, which the barrier for electrons subtracts, is unchecked, as are the density, the permittivity and the bonds.", "properties": {}}, "caveats": ["By our own rule, a cell is partly crystallised if its cations' strongest Bragg peak is over half a perfect crystal's. Glassy ones have 0.15 to 0.4 of it, and some lie between.", "The hybrid's gaps of these glasses can miss those of real films by about 2 eV either way. Silica's is 9.9 eV against a measured 8.9 (Afanas'ev and Stesmans, 2000)."], "quench_ps": 13.8, "partly_crystallised": false, "density_g_cm3": 2.397, "optical_permittivity_zz": 2.529, "gap_ev": {"r2scan": 4.2, "hse06": 5.522, "dielectric_dependent_pbe0": 7.831, "dielectric_dependent_pbe0_with_vibrations": 7.417}, "cations": {"Si": {"anions_around": 4.031, "median_bond_angstrom": 1.622}, "Ti": {"anions_around": 4.125, "median_bond_angstrom": 1.806}}, "largest_force_left_ev_angstrom": 0.015, "structure_from_learned_potential": {"lattice_angstrom": [[12.082, 0.0, 0.0], [0.0, 12.082, 0.0], [0.0, 0.0, 12.082]], "sites_fractional": [["O", 0.0061, 0.7113, 0.6868], ["O", 0.3686, 0.3584, 0.3353], ["O", 0.7326, 0.247, 0.7788], ["O", 0.4651, 0.8669, 0.9485], ["O", 0.8969, 0.7216, 0.0577], ["O", 0.5308, 0.4467, 0.011], ["O", 0.013, 0.1321, 0.425], ["Ti", 0.8591, 0.5929, 0.3228], ["O", 0.8061, 0.5634, 0.1846], ["O", 0.7299, 0.3844, 0.9593], ["O", 0.2213, 0.8635, 0.2058], ["O", 0.7829, 0.123, 0.9443], ["O", 0.7599, 0.5278, 0.4112], ["O", 0.6106, 0.1618, 0.5525], ["Si", 0.3787, 0.7724, 0.6994], ["O", 0.3072, 0.7056, 0.6078], ["Si", 0.3345, 0.229, 0.35], ["Si", 0.4779, 0.1616, 0.5525], ["O", 0.0668, 0.8561, 0.0524], ["O", 0.4366, 0.0497, 0.6127], ["O", 0.3525, 0.3366, 0.8259], ["Ti", 0.1254, 0.8054, 0.306], ["Ti", 0.2567, 0.3447, 0.9408], ["Si", 0.7051, 0.9136, 0.7247], ["Si", 0.6233, 0.354, 0.0342], ["O", 0.998, 0.5426, 0.8218], ["Si", 0.4682, 0.9999, 0.9503], ["O", 0.9899, 0.5071, 0.5977], ["O", 0.7242, 0.2032, 0.3764], ["Si", 0.779, 0.3572, 0.8383], ["Si", 0.2268, 0.4569, 0.6255], ["Si", 0.9534, 0.0076, 0.3991], ["O", 0.4077, 0.057, 0.0559], ["O", 0.2158, 0.2254, 0.4126], ["O", 0.6919, 0.0393, 0.763], ["O", 0.9948, 0.5493, 0.3821], ["Si", 0.3566, 0.0284, 0.7177], ["O", 0.6587, 0.8312, 0.8208], ["O", 0.8364, 0.8803, 0.7117], ["O", 0.427, 0.1708, 0.4284], ["Ti", 0.0194, 0.2677, 0.9375], ["O", 0.0303, 0.344, 0.4419], ["Si", 0.3021, 0.1218, 0.1062], ["O", 0.1805, 0.4837, 0.502], ["O", 0.6929, 0.114, 0.1455], ["Si", 0.6671, 0.121, 0.0148], ["O", 0.626, 0.5358, 0.5861], ["O", 0.0509, 0.1762, 0.6414], ["O", 0.8288, 0.9402, 0.3977], ["Si", 0.7228, 0.2208, 0.5092], ["Si", 0.0274, 0.7311, 0.082], ["O", 0.4164, 0.0507, 0.8368], ["Si", 0.0273, 0.5269, 0.9503], ["Si", 0.0463, 0.4721, 0.4776], ["O", 0.1944, 0.3299, 0.6606], ["O", 0.712, 0.3524, 0.5305], ["O", 0.7222, 0.6322, 0.9837], ["O", 0.5444, 0.3986, 0.7418], ["Si", 0.1904, 0.9016, 0.0812], ["O", 0.4279, 0.2593, 0.629], ["O", 0.4471, 0.5184, 0.2176], ["Si", 0.8806, 0.7604, 0.668], ["Si", 0.4419, 0.471, 0.3436], ["O", 0.5898, 0.6011, 0.791], ["O", 0.0017, 0.1797, 0.0558], ["O", 0.7512, 0.4578, 0.7558], ["O", 0.8696, 0.2597, 0.1981], ["Si", 0.1592, 0.2094, 0.7083], ["Si", 0.9359, 0.1073, 0.6218], ["O", 0.6625, 0.7841, 0.4545], ["O", 0.9507, 0.9981, 0.5485], ["O", 0.394, 0.5721, 0.4172], ["O", 0.0957, 0.4061, 0.9662], ["O", 0.1997, 0.036, 0.084], ["Ti", 0.3484, 0.7077, 0.4641], ["O", 0.0884, 0.6333, 0.0061], ["O", 0.2636, 0.8385, 0.9885], ["Si", 0.0391, 0.5808, 0.7006], ["O", 0.1701, 0.5483, 0.7064], ["Ti", 0.7297, 0.2316, 0.2311], ["O", 0.0471, 0.9104, 0.3727], ["O", 0.3265, 0.1627, 0.2318], ["Ti", 0.6962, 0.6889, 0.8446], ["O", 0.2753, 0.2322, 0.0329], ["O", 0.1345, 0.2315, 0.8434], ["O", 0.9103, 0.5101, 0.0111], ["O", 0.6374, 0.9129, 0.609], ["O", 0.8334, 0.7369, 0.3305], ["Si", 0.3722, 0.7721, 0.9468], ["O", 0.5893, 0.2303, 0.9931], ["O", 0.8595, 0.7601, 0.5373], ["Si", 0.6639, 0.4648, 0.478], ["O", 0.0767, 0.2358, 0.2491], ["Si", 0.8276, 0.6055, 0.0604], ["O", 0.4082, 0.6723, 0.0278], ["O", 0.5614, 0.4387, 0.3957], ["O", 0.9005, 0.0981, 0.7557], ["O", 0.4552, 0.8186, 0.4608], ["O", 0.0501, 0.7096, 0.2126], ["O", 0.3591, 0.4619, 0.6439], ["O", 0.3025, 0.4594, 0.0202], ["Si", 0.6287, 0.4984, 0.7147], ["Si", 0.7938, 0.8156, 0.4326], ["Si", 0.7809, 0.1253, 0.8088], ["Si", 0.9724, 0.1708, 0.1913], ["O", 0.5059, 0.7631, 0.6525], ["Si", 0.5648, 0.8205, 0.5417], ["O", 0.2208, 0.738, 0.3977], ["O", 0.8327, 0.179, 0.5705], ["O", 0.9407, 0.0568, 0.2533], ["O", 0.8049, 0.6761, 0.7435], ["O", 0.5979, 0.0191, 0.9684], ["O", 0.6517, 0.3447, 0.1653], ["Ti", 0.4243, 0.5305, 0.0723], ["Si", 0.4208, 0.3625, 0.7116], ["O", 0.3627, 0.7216, 0.8226], ["O", 0.3287, 0.898, 0.7091], ["Si", 0.0844, 0.2351, 0.3842], ["O", 0.9096, 0.3261, 0.8599], ["O", 0.2501, 0.1109, 0.7072]]}, "structure_after_r2scan": {"lattice_angstrom": [[12.301, 0.37, -0.075], [0.37, 12.114, 0.062], [-0.075, 0.062, 11.923]], "sites_fractional": [["O", 0.9965, 0.7081, 0.6811], ["O", 0.3591, 0.359, 0.3356], ["O", 0.7414, 0.2464, 0.7821], ["O", 0.4732, 0.8662, 0.9675], ["O", 0.9091, 0.7219, 0.0713], ["O", 0.5349, 0.45, 0.0052], ["O", 0.0268, 0.1219, 0.424], ["Ti", 0.8346, 0.5934, 0.3248], ["O", 0.7982, 0.5657, 0.1808], ["O", 0.7364, 0.381, 0.9654], ["O", 0.2325, 0.8579, 0.207], ["O", 0.7837, 0.1095, 0.9451], ["O", 0.729, 0.5378, 0.408], ["O", 0.6138, 0.1692, 0.552], ["Si", 0.3964, 0.7748, 0.7003], ["O", 0.3275, 0.7015, 0.6155], ["Si", 0.3302, 0.2306, 0.3539], ["Si", 0.4838, 0.1652, 0.5574], ["O", 0.0759, 0.8537, 0.0555], ["O", 0.4475, 0.0535, 0.6172], ["O", 0.3462, 0.3418, 0.828], ["Ti", 0.1365, 0.8037, 0.3057], ["Ti", 0.2597, 0.3517, 0.9492], ["Si", 0.7015, 0.9195, 0.7186], ["Si", 0.6277, 0.3534, 0.033], ["O", 0.9896, 0.5463, 0.8234], ["Si", 0.4716, 0.999, 0.9583], ["O", 0.9782, 0.5021, 0.5996], ["O", 0.7299, 0.2012, 0.3779], ["Si", 0.7816, 0.3559, 0.841], ["Si", 0.2132, 0.4487, 0.6204], ["Si", 0.9555, 0.0081, 0.3948], ["O", 0.4086, 0.0594, 0.0617], ["O", 0.2133, 0.2282, 0.4148], ["O", 0.6943, 0.0455, 0.7572], ["O", 0.9689, 0.5401, 0.3807], ["Si", 0.364, 0.029, 0.7168], ["O", 0.6591, 0.839, 0.8168], ["O", 0.8298, 0.8793, 0.7008], ["O", 0.4263, 0.1747, 0.4341], ["Ti", 0.0258, 0.2704, 0.9375], ["O", 0.02, 0.3359, 0.4459], ["Si", 0.2993, 0.12, 0.1107], ["O", 0.1618, 0.4776, 0.4963], ["O", 0.6977, 0.1115, 0.1463], ["Si", 0.6694, 0.1175, 0.014], ["O", 0.609, 0.5336, 0.5892], ["O", 0.0493, 0.1662, 0.6426], ["O", 0.8322, 0.9453, 0.3887], ["Si", 0.7242, 0.2229, 0.5108], ["Si", 0.0392, 0.7293, 0.0852], ["O", 0.4173, 0.0453, 0.8407], ["Si", 0.0314, 0.5293, 0.9506], ["Si", 0.0299, 0.4645, 0.4771], ["O", 0.1835, 0.3239, 0.6578], ["O", 0.7166, 0.3549, 0.5307], ["O", 0.7437, 0.6435, 0.9728], ["O", 0.5306, 0.4109, 0.7507], ["Si", 0.1958, 0.9008, 0.0824], ["O", 0.4354, 0.2601, 0.6394], ["O", 0.4518, 0.5092, 0.22], ["Si", 0.8728, 0.7589, 0.6554], ["Si", 0.4354, 0.4634, 0.3469], ["O", 0.5887, 0.6078, 0.7976], ["O", 0.0035, 0.1802, 0.0539], ["O", 0.7404, 0.456, 0.7584], ["O", 0.8655, 0.267, 0.1904], ["Si", 0.1554, 0.2034, 0.7062], ["Si", 0.9379, 0.1011, 0.623], ["O", 0.6632, 0.8024, 0.4436], ["O", 0.9512, 0.9952, 0.5439], ["O", 0.3882, 0.5687, 0.4168], ["O", 0.1036, 0.4075, 0.9595], ["O", 0.2027, 0.035, 0.089], ["Ti", 0.356, 0.7078, 0.468], ["O", 0.0937, 0.6328, 0.0008], ["O", 0.2695, 0.8457, 0.9837], ["Si", 0.0289, 0.5769, 0.6989], ["O", 0.1586, 0.5419, 0.7035], ["Ti", 0.7337, 0.2277, 0.2303], ["O", 0.0457, 0.9067, 0.3626], ["O", 0.323, 0.1611, 0.2373], ["Ti", 0.6976, 0.6934, 0.8343], ["O", 0.2662, 0.2315, 0.0362], ["O", 0.1302, 0.2211, 0.8417], ["O", 0.9243, 0.5116, 0.0223], ["O", 0.6302, 0.9216, 0.6038], ["O", 0.823, 0.7406, 0.3158], ["Si", 0.3823, 0.7773, 0.9535], ["O", 0.5964, 0.2329, 0.9874], ["O", 0.8586, 0.7601, 0.5221], ["Si", 0.6511, 0.4636, 0.4808], ["O", 0.0709, 0.2371, 0.2495], ["Si", 0.8389, 0.6119, 0.0627], ["O", 0.4082, 0.674, 0.0379], ["O", 0.5507, 0.4228, 0.4056], ["O", 0.9029, 0.0862, 0.7566], ["O", 0.4558, 0.8182, 0.4578], ["O", 0.0749, 0.7024, 0.2141], ["O", 0.3431, 0.4543, 0.6359], ["O", 0.3069, 0.4593, 0.0309], ["Si", 0.6171, 0.5012, 0.7213], ["Si", 0.7924, 0.8242, 0.4185], ["Si", 0.7852, 0.1199, 0.8089], ["Si", 0.9701, 0.1772, 0.1893], ["O", 0.5204, 0.7655, 0.6493], ["Si", 0.5667, 0.8275, 0.5351], ["O", 0.2238, 0.7438, 0.4136], ["O", 0.8343, 0.1778, 0.573], ["O", 0.9363, 0.0666, 0.2537], ["O", 0.7941, 0.6756, 0.7215], ["O", 0.5978, 0.0206, 0.9718], ["O", 0.6484, 0.3412, 0.1673], ["Ti", 0.4277, 0.5293, 0.0741], ["Si", 0.4152, 0.3667, 0.7149], ["O", 0.385, 0.7295, 0.8274], ["O", 0.3413, 0.9004, 0.7015], ["Si", 0.0833, 0.2304, 0.3861], ["O", 0.9134, 0.3302, 0.8588], ["O", 0.2548, 0.1102, 0.7018]]}, "run_times": ["r²SCAN and HSE06 on the channel in our DFT code, 2 runs (3 to 12 atoms): 10 to 58 s each on 16 vCPUs (AMD EPYC).", "melt, quench and vibrations of the glass with PET-MAD, 6 runs (120 atoms): 1,881 to 2,859 s each on 4 vCPUs (AMD EPYC).", "r²SCAN relaxation of the glass in our DFT code, 6 runs (120 atoms): 203 to 392 s each on 16 vCPUs (AMD EPYC).", "levels of the glass in our DFT code, once with HSE06 and twice with dielectric-dependent PBE0, 6 runs (120 atoms): 291 to 526 s each on 16 vCPUs (AMD EPYC, Intel Xeon).", "melt and quench of the film with PET-MAD, 16 runs (147 atoms): 1,664 to 4,268 s each on 4 vCPUs (AMD EPYC).", "relaxation of the sheet on the film with PET-MAD and D3, 16 runs (183 atoms): 338 to 1,310 s each on 4 vCPUs (AMD EPYC).", "r²SCAN+rVV10 relaxation of the stack in our DFT code, 16 runs (183 atoms): 90 to 190 s each on 16 vCPUs (AMD EPYC, Intel Xeon)."]}